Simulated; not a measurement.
{"formula": "LiBaYS3", "space_group": "Cmcm", "property": "elastic stiffness", "method": {"name": "r²SCAN, from the stresses under strains of about 1% with the atoms relaxed, at 0 K", "program": "dft", "known_error": "In our tests of r²SCAN on semiconductors and insulators without moments, the bulk modulus was typically 6% from the measured one (167 crystals), and the shear modulus 4%, mostly too high (57)."}, "notes": ["The constants are the independent ones, in Voigt's notation, with x along a and y in the plane of a and b.", "The first three moduli are a polycrystal's, as Hill's means of Reuss's and Voigt's bounds, and they give the sound speeds and the Debye temperature. The hydrostatic bulk modulus is a single crystal's, in the limit of zero pressure. The minimum conductivity is Cahill's estimate of what vibrations alone would carry in the same solid fully disordered, at high temperature, and isn't the crystal's.", "An elastically stable crystal can still have unstable vibrations.", "The remaining notes are on the crystal's structure and ground state.", "The gap in r²SCAN is typically 20 to 30% too narrow, by our tests."], "structure": {"cell": {"a": 4.094, "b": 13.51, "c": 10.293}, "sites": [["Li", "4c", 0, 0.4708, 0.25], ["Ba", "4c", 0, 0.7448, 0.25], ["Y", "4a", 0, 0, 0], ["S", "4c", 0, 0.066, 0.25], ["S", "8f", 0, 0.3699, 0.0611]], "relaxed_in": "r²SCAN", "starting_structure": "a calculated one, made by putting other elements into a structure from the Materials Project or the Crystallography Open Database and relaxing it with the learned potential PET-OMat"}, "values": {"bulk_modulus_GPa": 52.5, "shear_modulus_GPa": 29.2, "young_modulus_GPa": 74.0, "poisson_ratio": 0.27, "elastically_stable": true, "elastic_constants_GPa": {"C11": 112, "C12": 32.2, "C13": 26.9, "C22": 77.7, "C23": 29.3, "C33": 111, "C44": 12.4, "C55": 38.4, "C66": 40.0}, "density_g_per_cm3": 3.84, "hydrostatic_bulk_modulus_GPa": 51.9, "bulk_modulus_bounds_GPa": [51.9, 53.1], "shear_modulus_bounds_GPa": [26.2, 32.3], "universal_anisotropy_index": 1.2, "bulk_over_shear_modulus": 1.8, "young_moduli_along_x_y_z_GPa": [96.8, 64.0, 97.6], "linear_compressibilities_along_x_y_z_per_TPa": [5.1, 8.69, 5.49], "longitudinal_sound_speed_km_per_s": 4.88, "transverse_sound_speed_km_per_s": 2.76, "mean_sound_speed_km_per_s": 3.07, "debye_temperature_K": 318, "minimum_lattice_thermal_conductivity_W_per_m_K": 0.7}, "ground_state": {"method": "r²SCAN", "program": "dft", "energy_above_hull_meV_per_atom": 0, "magnetic_order": "none"}, "run_times": {"this_property": ["r²SCAN relaxation in a fixed cell for the elastic constants, 7 runs (12 atoms, 80 k-points): from 7 s (4 steps) to 15 s (5 steps) on 16 vCPUs, summing to 74 s."]}}